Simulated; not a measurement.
{"formula": "KTaO3", "space_group": "Pm-3m", "property": "the optical frequencies, with the atoms that move in each", "method": {"name": "lattice dynamics at Γ, starting from the crystal as relaxed in rVV10", "program": "VASP 6.6.1", "run_in": "rVV10", "as_run": ["VASP calculated the vibrations at Γ from displacements in rVV10, for the relaxed crystal."], "in_general": "The harmonic frequencies at the zone centre of the primitive cell are calculated in the ground state's own method and magnetic order, for a metal or an insulator. They leave out the longitudinal shift, anharmonicity and the rest of the zone, so they can't show that a crystal is stable. Against 15 or more crystals' measurements, r²SCAN's and HSE06's highest frequency was typically 2 or 3% off, more if soft. Our DFT code gives the force constants, or VASP the forces on displaced atoms, from which our own scripts take them. The scripts impose the crystal's symmetry and the acoustic sum rule, and find the modes."}, "notes": ["VASP calculated the vibrations at Γ from displacements in rVV10, for the relaxed crystal."], "structure": {"cell": {"a": 4.036}, "sites": [["K", "1a", 0, 0, 0], ["Ta", "1b", 0.5, 0.5, 0.5], ["O", "3c", 0, 0.5, 0.5]], "relaxed_in": "rVV10", "starting_structure": "a measured one from the Crystallography Open Database"}, "values": {"lowest_optical_vibration_at_Γ_in_cm⁻¹": 73, "highest_vibration_at_Γ_without_the_longitudinal_shift_in_cm⁻¹": 523}, "notes_on_the_results": {"notes": ["Optical vibrations at Γ in cm⁻¹, each with the element that has the largest share of its kinetic energy: 73 (×3, 70% O), 181 (×3, 82% K), 256 (×3, 100% O), 523 (×3, 100% O). In a polar crystal these are the transverse frequencies.", "Each element's frequency in cm⁻¹, if one of its atoms moved in every primitive cell, all in step, with the other atoms held, as a root mean square over sites and directions: K 165, Ta 58 and O 340. The root mean square of all the frequencies at Γ, with the three acoustic ones as zero, is 275 cm⁻¹."]}, "run_times": {"this_calculation": ["VASP, rVV10 forces in one displaced cell for Γ phonons, 4 runs (5 atoms, 256 k-points): 49 to 65 s each on 16 vCPUs (AMD EPYC), summing to 3.9 min."]}}